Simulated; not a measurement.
{"series": "Rh(CH3)(PF3)2* → Rh(PF3)2* + CH3*, on the clean faces of conductors", "what_changes": "the face", "about": "These values are gathered from the members' own records, and the series may have further members that aren't given here. A pair of members is compared in the methods that have both. The methods disagree on it if two put it in opposite orders, each by more than any stated margin, and it's otherwise too close to tell if one is within that margin. Signs are counted likewise. A percentage is null where the mean size is within the margin. Agreement between methods doesn't show that they're right.", "quantities": [{"quantity": "the reaction's energy, in eV", "methods_and_checks": ["Plane-wave PAW DFT. rev-vdW-DF2 made the structures and vibrations, from starts that learned potentials proposed, and r²SCAN+rVV10, optB88-vdW and RPBE are single points on those structures. optB88-vdW is close kin to rev-vdW-DF2, so their agreement shows little, and RPBE has no dispersion, so it binds large fragments too weakly. A star marks what is adsorbed. Each fragment is alone in its cell on a clean face, where a film that grows is crowded and rough. Energies are electronic, with no zero-point energy unless they say so. Against 9 binding energies of H, O and small molecules on Ru, Rh and Ir, derived from measurements, the mean absolute error was 0.33 eV (29% of the mean size) in rev-vdW-DF2, 0.49 (43%) in r²SCAN+rVV10, 0.33 (29%) in optB88-vdW and 0.29 (25%) in RPBE. In rev-vdW-DF2, all of them were too strong. RPBE's error is mostly that of NH₃ and two alkanes, which it binds too weakly or not at all. In rev-vdW-DF2, 7 differences between them of over 0.2 eV (0.61 on average) were 25% off, and 100% had the right sign. So rev-vdW-DF2 missed our pass mark (0.2 eV and 25%, with differences under 50% off and 85% right in sign). Trends between faces are barely tested. No measured case had a halogen, a precursor or a large ligand, or was on Mo or a compound. In all 26 whole reactions that were checked against tabulated enthalpies (of metal halides, carbonyls and RuO₄), all four methods put the way from the gaseous precursor to the film too far uphill, by a mean 1.6 to 1.9 eV a molecule (47% to 57% of the mean size). Their spread doesn't show this error, and how it's shared among the steps is unknown."], "members": [{"member": "Rh(100)", "note": "Rh(CH3)(PF3)2* is 0.18 eV higher in rev-vdW-DF2 in the lowest pose found with no bond past the usual limit. Rh(PF3)2* has a ligand that touches its Rh only by another atom than the usual P, which is 3.09 Å away. Rh(PF3)2* has a ligand that touches its Rh only by another atom than the usual P, which is 3.09 Å away.", "rev-vdW-DF2": -0.08, "r²SCAN+rVV10": -0.24, "optB88-vdW": -0.03, "RPBE": 0.15}, {"member": "Rh(111)", "rev-vdW-DF2": -0.07, "r²SCAN+rVV10": -0.02, "optB88-vdW": 0.03, "RPBE": -0.09}, {"member": "Rh(211)", "rev-vdW-DF2": -0.73, "r²SCAN+rVV10": -0.65, "optB88-vdW": -0.79, "RPBE": -1.03}, {"member": "RhAl(110)", "rev-vdW-DF2": -0.59, "r²SCAN+rVV10": -0.69, "optB88-vdW": -0.54, "RPBE": -0.57}], "agreement": {"margin": 0.05, "all methods but RPBE": {"on_each_member's_sign": {"agree": 2, "disagree": 0, "too_close_to_tell": 2}, "on_each_pair's_order": {"agree": 4, "disagree": 0, "too_close_to_tell": 2}}, "all methods": {"on_each_member's_sign": {"agree": 2, "disagree": 1, "too_close_to_tell": 1}, "on_each_pair's_order": {"agree": 4, "disagree": 1, "too_close_to_tell": 1}}, "r²SCAN+rVV10 against rev-vdW-DF2": {"on_each_member's_sign": {"agree": 3, "disagree": 0, "too_close_to_tell": 1}, "on_each_pair's_order": {"agree": 4, "disagree": 0, "too_close_to_tell": 2}, "mean_difference": -0.0325, "mean_absolute_difference_as_percent_of_the_mean_size": 26.5, "mean_absolute_difference_in_changes_between_members_as_percent_of_their_mean_size": 34.9}, "optB88-vdW against rev-vdW-DF2": {"on_each_member's_sign": {"agree": 2, "disagree": 0, "too_close_to_tell": 2}, "on_each_pair's_order": {"agree": 5, "disagree": 0, "too_close_to_tell": 1}, "mean_difference": 0.035, "mean_absolute_difference_as_percent_of_the_mean_size": 17.7, "mean_absolute_difference_in_changes_between_members_as_percent_of_their_mean_size": 19.3}, "RPBE against rev-vdW-DF2": {"on_each_member's_sign": {"agree": 3, "disagree": 1}, "on_each_pair's_order": {"agree": 5, "disagree": 0, "too_close_to_tell": 1}, "mean_difference": -0.0175, "mean_absolute_difference_as_percent_of_the_mean_size": 38.8, "mean_absolute_difference_in_changes_between_members_as_percent_of_their_mean_size": 65.5}}}, {"quantity": "the barrier, as the rise from the reactants to the highest of them, the top and the products, in eV", "methods_and_checks": ["Plane-wave PAW DFT. rev-vdW-DF2 made the structures and vibrations, from starts that learned potentials proposed, and r²SCAN+rVV10, optB88-vdW and RPBE are single points on those structures. optB88-vdW is close kin to rev-vdW-DF2, so their agreement shows little, and RPBE has no dispersion, so it binds large fragments too weakly. A star marks what is adsorbed. Each fragment is alone in its cell on a clean face, where a film that grows is crowded and rough. Energies are electronic, with no zero-point energy unless they say so. Against 15 barriers of small molecules on Ru, Rh, Ir and NiAl, derived from measurements (three are those of functionals that match molecular beams, one of them RPBE), the mean absolute error was 0.41 eV (46% of the mean size) in rev-vdW-DF2, 0.50 (55%) in r²SCAN+rVV10, 0.35 (39%) in optB88-vdW and 0.16 (18%) in RPBE. On average rev-vdW-DF2 put the 7 from the gas 0.56 eV (77%) too low, the 5 splittings on the surface 0.29 eV (31%) too low and the 3 recombinations 0.28 eV (22%) too high. In rev-vdW-DF2, 29 differences between them of over 0.2 eV (0.87 on average) were 58% off, and 86% had the right sign. So rev-vdW-DF2 missed our pass mark (0.2 eV and 25%, with differences under 50% off and 85% right in sign). RPBE met it. Trends between faces are barely tested. No measured case had a halogen, a precursor or a large ligand, or was on Mo or a silicide. In all 26 whole reactions that were checked against tabulated enthalpies (of metal halides, carbonyls and RuO₄), all four methods put the way from the gaseous precursor to the film too far uphill, by a mean 1.6 to 1.9 eV a molecule (47% to 57% of the mean size). Their spread doesn't show this error, and how it's shared among the steps is unknown."], "members": [{"member": "Rh(100)", "note": "Rh(CH3)(PF3)2* is 0.18 eV higher in rev-vdW-DF2 in the lowest pose found with no bond past the usual limit. Rh(PF3)2* has a ligand that touches its Rh only by another atom than the usual P, which is 3.09 Å away. Rh(PF3)2* has a ligand that touches its Rh only by another atom than the usual P, which is 3.09 Å away. ", "r²SCAN+rVV10": 0.35, "optB88-vdW": 0.34, "RPBE": 0.32}, {"member": "Rh(111)", "rev-vdW-DF2": 0.21, "r²SCAN+rVV10": 0.23, "optB88-vdW": 0.23}, {"member": "Rh(211)", "rev-vdW-DF2": 0.07, "r²SCAN+rVV10": 0.08, "optB88-vdW": 0.05, "RPBE": 0.09}, {"member": "RhAl(110)", "rev-vdW-DF2": 0.12, "r²SCAN+rVV10": 0.1, "optB88-vdW": 0.15, "RPBE": 0.15}]}]}